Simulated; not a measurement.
{"formula": "CoCm2(SO4)2(TeO3)2", "space_group": "P-1", "property": "magnetic ordering temperature, exchange couplings and magnons", "method": {"name": "r²SCAN+U (U = 2.3 eV on Co) fit to collinear orders' energies, with a classical Monte Carlo", "program": "The DFT code and UppASD 6.0.2", "known_error": "On oxides and fluorides with a U it was mostly too low, and came within a quarter of the measured ordering temperature for 7 of 9 in our first test but only 1 of 11 in a second, where it gave 0.1 to 2 times the measured one, and it was far too high for a ferromagnetic iodide."}, "notes": ["These values belong to the calculated collinear order, which may well not be the real one, and another order would have others.", "The couplings are from the energies of collinear orders, with the relaxed crystal held. 25 runs were made, in cells of up to 42 atoms. The k-meshes have 16 to 45 points.", "The Curie–Weiss temperature is much rougher than an ordering temperature, and can have the wrong sign where couplings compete.", "With a U the couplings and magnons may still be too strong. Classical spins order too low, which can hide that in the temperature.", "The remaining notes are on the crystal's structure and ground state.", "Nearly all the compounds of Cm from which the hull is built are copies of like elements' compounds, so a missing competing phase is likelier than usual.", "In our tests on oxides, the gap in r²SCAN with a U missed measured ones by 0.5 eV on average, and was about as often too wide as too narrow.", "With spin–orbit coupling a gap in r²SCAN+U is usually too narrow, so it needn't be nearer the real one than the gap without.", "r²SCAN+U can choose the wrong magnetic order, or give one to a crystal that really has none."], "caution": "Some of these results are doubtful; see the notes after them.", "values": {"curie_temperature_K": null}, "structure": {"cell": {"a": 5.352, "b": 7.962, "c": 8.227, "alpha": 64.48, "beta": 72.65, "gamma": 86.31}, "sites": [["Co", "1a", 0, 0, 0], ["Cm", "2i", 0.088, 0.2505, 0.5177], ["Te", "2i", 0.4814, 0.7326, 0.1554], ["S", "2i", 0.2234, 0.7523, 0.754], ["O", "2i", 0.0792, 0.5946, 0.7646], ["O", "2i", 0.1212, 0.7793, 0.9273], ["O", "2i", 0.1826, 0.92, 0.588], ["O", "2i", 0.2536, 0.9237, 0.1625], ["O", "2i", 0.2555, 0.5666, 0.3907], ["O", "2i", 0.2798, 0.1914, 0.7575], ["O", "2i", 0.5053, 0.7226, 0.7225]], "relaxed_in": "r²SCAN+U (U = 2.3 eV on Co)", "starting_structure": "a guess, made by putting other elements into another crystal's structure, with its cell estimated from like compounds, by learned potentials and a fit to DFT's volumes"}, "ground_state": {"method": "r²SCAN+U", "program": "dft", "energy_above_hull_meV_per_atom": 0, "magnetic_order": "ferrimagnetic", "kind_of_order_is_decided_in_this_method": false}, "notes_on_the_results": {"notes": ["Because of the f moments of Cm, none of the figures below is given as a value.", "They are fitted to E = −Σ J e·e over pairs of unit vectors, so a positive J favours parallel spins. There are 13 couplings, out to 7.0 Å, which take in those of longer bonds. The fit has no separate term for one bond within that reach, at 6.86 Å, so its coupling is either missing or taken in by others. The fit misses the energies by 0.00 meV per spin, where those energies span 1.3 meV per spin. The spins are Co 3.0 and Cm 7.0 μB, by the orders' net moments. Spin–orbit coupling is left out, and the functional describes the f moments of Cm badly, so what follows may be far from the truth. One of the orders lies 0.38 meV per spin below the calculated order.", "The chief couplings in meV, each with the first atom's number of such neighbours and how their spins lie: Co–Cm +0.09 (2 at 3.48 Å, half opposed), −0.08 (2 at 5.57 Å, half opposed), −0.03 (2 at 5.74 Å, half opposed), −0.12 (2 at 5.87 Å, half opposed), −0.06 (2 at 6.29 Å, half opposed), −0.05 (2 at 6.86 Å, half opposed); Cm–Cm −1.14 (1 at 3.93 Å, opposed), +0.04 (1 at 4.31 Å, opposed), −0.02 (2 at 5.35 Å, parallel), −0.03 (1 at 5.78 Å, opposed), −0.06 (1 at 5.98 Å, opposed), +0.02 (1 at 6.97 Å, opposed); Co–Co −0.37 (2 at 5.35 Å, parallel).", "All of one atom's couplings add up to: Co −0.73, Cm +1.14 meV. In such a sum each counts as positive where it favours this order. In the model, parallel spins lie 0.95 meV per spin above this order, with the structure held.", "Cooled in UppASD, the model ends in a spiral or canted state, 0.38 meV per spin below this order. That gain is 59.7% of the cooled state's energy. In that state the Co–Co pairs at 5.35 Å that are parallel in this order have a mean cosine of −0.90, and the Co–Cm pairs at 5.87 Å that are parallel in this order have a mean cosine of −0.99.", "In a classical Monte Carlo (UppASD) the cooled state orders at 1.4 K, against 5.1 K in mean field. That state isn't the collinear order that was calculated. The Curie–Weiss temperature is −5.3 K for these classical spins. In a ferrimagnet the Curie–Weiss temperature describes only the susceptibility far above the transition, and says little about the transition itself.", "With the same couplings, quantum spins that all had one S would have mean-field and Curie–Weiss temperatures (S + 1)/S times as large as these classical ones. But the model's moments differ in size, and if the real spins do too, no such factor holds.", "The remaining notes are on the crystal's structure and ground state.", "The magnetic order is undecided, since the lowest states are too close to rank with confidence.", "The gap depends on the order: in r²SCAN+U and on the same k-points, another state, with opposed spins and no net moment, has a gap that is 0.10 eV wider."]}, "run_times": {"this_property": ["r²SCAN+U single point, 25 runs (spin-polarised): from 36 s to 3.0 min (both of those: 42 atoms, 18 k-points) on 16 vCPUs, summing to 41 min.", "UppASD, classical Heisenberg Monte Carlo temperature scan with the model's ground state (3 spins and 20 couplings per cell, supercells of some thousands of spins): 37 s on 16 vCPUs (AMD EPYC).", "Together these used 11 vCPU-hours."]}}